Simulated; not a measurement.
{"film": "Cu", "face": "Cu(111)", "precursor": "[Cu(Me-amd)]2", "co_reactants": ["(CH3)3CNH2"], "abbreviations": {"HMe-amd": "N,N'-dimethylacetamidine, C4H10N2", "Me-amd": "N,N'-dimethylacetamidinate, C4H9N2"}, "about": "A calculated cycle of thermal atomic layer deposition (ALD), in growth on one face of the film itself, so it says nothing of nucleation on another material. Its values are calculated, and use a measurement only where they say so. The precursor and the process may never have been tried, and volatility wasn't calculated. * marks an adsorbed species, (g) a gas and (s) a solid. Formulas show which atoms are joined, and no multiple bonds.", "caveat": "In rev-vdW-DF2's tests of this slab with Cl, CO and an adatom, a finer k-mesh than the energies' moved an energy of adsorption by up to 0.02 eV (1.4%), a wider cell (where the site was the same) by 0.03 eV (2.2%), and more held layers by 0.04 eV (3.0%), where the percentages are of those energies' mean size.", "series": ["Thermal ALD on Cu(111) with (CH3)3CNH2, in which the metal's precursor changes", "Thermal ALD on Cu(111) from [Cu(Me-amd)]2, in which the co-reactant changes", "Thermal ALD from [Cu(Me-amd)]2 and (CH3)3CNH2, in which the film or its face changes"], "conditions": "[Cu(Me-amd)]2 at 10 Pa for 2 s, then (CH3)3CNH2 at 100 Pa for 10 s, each followed by 5 s in vacuum. Single Cu(Me-amd) units are in equilibrium with larger molecules, which are taken to land as such units with no barrier.", "method": {"slab": "The slab was cut from the crystal at rev-vdW-DF2's lattice (a = 3.608 Å), and is 6.2 Å thick, with its lowest 50% of atoms held.", "dft": "Plane-wave PAW DFT in our DFT code. Each adsorbed fragment and each step was calculated alone on a slab about 11 to 14 Å wide. Learned potentials proposed poses and paths, and rev-vdW-DF2 gave the structures and the adsorbates' harmonic vibrations. r²SCAN+rVV10, optB88-vdW and RPBE are single points on those. optB88-vdW is close kin to rev-vdW-DF2, so their agreement shows little. RPBE has no dispersion, and can leave a molecule unbound on those structures, which acts as a false barrier to its landing, so its kinetics means little for bulky precursors.", "network": "The steps were listed by rule: the loss of each ligand, the scissions of small fragments, chosen transfers of H and of ligands, and the ways to volatile products. A step outside that list may be faster. A metal complex or silane that any of our cycles doses is taken only in the pose in which it lands, even where a step makes it on the face. Some have a form that is lower by 0.2 to about 2 eV, so such a step can be far too slow. A larger ligand breaks down only by the one or two routes that a rough search with the learned potential PET-MAD found easiest, and takes H in one order. That choice matters: for one Ru precursor, adding other cycles' carbon fragments cut the growth 7 to 600 times, and the precursor's own deposition thousands of times.", "rates": "Harmonic transition-state theory, on the adsorbates' own modes less a saddle's lowest, with those under 50 cm⁻¹ raised to that, and ideal gases with their full entropy. There's no tunnelling, and equivalent paths count once. Diffusion and a molecule's landing in its adsorbed state are assumed to have no barrier. An atom joins or leaves a solid, with no barrier, as a bare adatom. On a flat face a lone one usually lies well above the solid, so the last ligand may leave more easily at a real step or island. A metal atom can also do so with one of the face's O, as at a kink, and in a further run with one halogen. Either can give etching, which may or may not be real. Where DFT's layers of a compound film's own elements, or of Al or Zn, gather into islands, atoms also pass straight between those and the solids, which can speed etching as well as growth, though a step's values are a lone adatom's. Other atoms first have to leave theirs.", "simulation": "Our own mean-field rate equations, with 15 sites a nm² and nothing fitted to measurements, ran from the clean face for up to 100 cycles. Residues can go on building up for thousands, so even a growth that isn't marked as still changing may later fall, or stop. By-products never return, one with a metal, Si or B but no C or H leaves no faster than its vapour pressure in that functional allows (where it isn't also a reactant, and the calculated solids and 100 Pa of O2 can make it up; RPBE's is often many powers of ten above the others', and can give false etching), and the face keeps its structure. In a cycle, residues stay on top and block the face, and a solid that their chemical potentials favour is only noted. The precursor was also run by itself, on the steps that all its cycles on this face share, and once more with its metal's carbides, nitrides, oxides and phosphides free to grow and one atomic layer of the film within reach. Any carbon of its own can also become graphite, with no barrier, in a third such run, and in no other. In those three its own O, and its N except on a nitride, are crowded as its other fragments are. No other solid has a surface of its own, so the model can miss the growth of an oxide that ends a real window. The cycles ended sooner only where they repeated exactly, or were very slow to integrate. Any others are marked as still changing if their deposit varied by over 5% plus 0.005 atoms a nm² in the last 30, unless they swing. A swing's mean can depend on the time steps. Bare foreign adatoms that are under 1e-20 a site name no solid, unless the face also holds islands of them, or bare carbon chains.", "crowding": "A fragment's binding weakens as in DFT's layers of it, or of one with the same two or more atoms other than H, and steeply beyond the densest, which a small cell can make too sharp for a large ligand. Any other, and NH3, is raised by the layer's spreading pressure times its van der Waals footprint, and if it's volatile by at most its binding. Any attraction in DFT's layers is left out, unless single atoms gather into islands. A gas with a calculated vapour pressure counts as volatile above 1e-4 Pa, a sharp switch that can itself start or stop the growth. Only this cycle's own layers lend their curves, so another cycle on this face may crowd the same fragment differently. A molecule that may lie on top of the layer takes almost no room, so one that evaporates slowly can pile up past a layer. A metal complex's saddle is raised as its reactants are, and any other by the mean of its two sides. There are no hydrogen bonds between unlike species, so NH3 and H2O are hindered too much. In 5678 of our rev-vdW-DF2 calculations of a fragment or a saddle in a layer of another, made after this rule was chosen, the mean rise was 0.52 eV, and 0.80 eV by this rule, whose mean error was 0.50 eV (77% of the rises' mean size). 40% of those layers were of O, CO, Cl or F, and 75% on pure metals. A full layer can jam, since a step's products need their whole size in it, which can give a false lack of growth. Growth can be very sensitive to those sizes: making one residue 7% smaller cut one cycle's a hundredfold, and giving fragments that differ only in H their own sizes, in place of one, moved some onsets by over 200 K, in several functionals alike. The model also assumes that H crowds only H, that bare metal atoms crowd only each other, that a co-reactant's own O, N, halogen, Si, B, Al or Zn species crowd only each other (but for O beside a halide or oxide precursor), and that all the rest crowd each other. In DFT's layers those groups do crowd each other. The assumption stands in for a real layer's defects and for reactions on top of it, so the groups' amounts can add up to more than a real face holds. One further run has a single group. Where a layer was calculated in two cells, and its lone fragment binds more strongly in the wider one than in the narrower, that gain is left out, as is any smaller repulsion."}, "checks_against_measurements": ["This model missed our pass mark against published processes (70% of each outcome right, and temperatures within 50 K, better than guessing their median and 75% in order). So did an earlier version, whose cases guided its changes. It ran at its own doses, on flat faces, and is fitted to no case, but wasn't built blind to any. Growth counted, self-limited or not, at any temperature that the paper tried, unless one foreign solid stayed favoured. The figures are rev-vdW-DF2's. Its new cases are too few for a pass. Of 6 processes that grew the metal, it grew it in 3, but all of those are just old cases with one more dose. In 6 that grew an oxide or a nitride, it grew no metal, but nothing else either. For 7 precursors, its temperatures of decomposition were a mean 219 K from the published ones (42% of the absolute temperature; +162 K with its sign), or 120 K (23%; +40 K) if their carbon can become graphite, against 85 K for guessing their median. Many of the published ones are only upper bounds, and one is disputed. On the old cases, which are no test of the changes, it grew the metal in 19 of the 24 that did (RPBE in 4, and rev-vdW-DF2 in 2 if every adsorbate crowds every other), and wrongly in 3 of the 11 that didn't. It was off by 78 K (16%; +58 K) in 18 lowest reported temperatures of growth, against 47 K for guessing, and by 267 K (50%; +255 K) in 8 of decomposition, or 126 K (24%; +37 K) with graphite, against 86 K. Temperatures outside 50 to 650 °C count as those ends, and without graphite 9 of the 15 precursors didn't decompose below 650 °C. Most of the processes that grew the metal burn the ligands of Ru, Rh or Ir, and none confirms the model's growth from a chloride, or of a silicide or an aluminide.", "The model also missed our pass mark on published processes for Co, Cu, Ni, Pt, W and four nitrides, with no silicide or aluminide among them. They were listed beforehand, but the model was then changed after runs on closely related cycles, and a few weren't calculated. In rev-vdW-DF2 it grew the metal in 13 of 15 that did (7 if every adsorbate crowds every other, and 4 in RPBE), though two of those were only a Cu precursor's own decomposition. The count stayed at 13 until more of nitrogen's steps were added, which made it 14, but that came after these results had been seen, so the gain is no test. It grew the metal in just 2 of 12 more that had been set aside as poorer tests. It grew a conducting nitride in 2 of 10 that did, and only from 450 °C. Of 28 that gave an oxide, another nitride or nothing, it wrongly grew the conductor in 11 (4 with that crowding), and nothing in 14. With O₂ or O₃ as the only co-reactant, all 12 processes of Co, Cu, Ni and W really gave oxides, but it gave the metal in 7. It was off by a mean 122 K (23% of the absolute temperature; +89 K with its sign) in 11 lowest reported temperatures of growth, most of all on the nitrides, against 79 K for guessing their median. In 11 temperatures of decomposition, many only bounds and none on Cu or Ni, it was off by 264 K (51%; +264 K), or 135 K (26%; +84 K) with graphite, against 66 K. Those figures count as 650 °C the 2 that didn't grow below that, and the 7 that didn't decompose (1 with graphite).", "Against the tabulated enthalpies of 26 whole reactions of 12 precursors (halides, carbonyls and RuO₄), for each molecule of precursor, the mean absolute error was 1.57 eV (47% of the mean size) in rev-vdW-DF2, 1.59 (47%) in r²SCAN+rVV10, 1.94 (57%) in optB88-vdW and 1.76 (52%) in RPBE. Every one was too far uphill in every method, so the methods' spread doesn't show this error. VASP repeated three of them in all but RPBE, and was a further 0.05 to 0.36 eV uphill (2% to 13% of the error). In rev-vdW-DF2, 93 differences between them of over 0.3 eV (5.1 on average) were 15% off, and 95% had the right sign. So rev-vdW-DF2 missed our pass mark (0.5 eV and 15%). For 3 that burn two precursors' ligands, the mean absolute error was 5.53 eV (8.9% of the mean size) in rev-vdW-DF2, 4.46 (7.1%) in r²SCAN+rVV10, 5.67 (9.1%) in optB88-vdW and 4.88 (7.8%) in RPBE. So rev-vdW-DF2 missed our pass mark (the same).", "Against 15 barriers of small molecules on Ru, Rh, Ir and NiAl, derived from measurements (three are those of functionals that match molecular beams, one of them RPBE), the mean absolute error was 0.41 eV (46% of the mean size) in rev-vdW-DF2, 0.50 (55%) in r²SCAN+rVV10, 0.35 (39%) in optB88-vdW and 0.16 (18%) in RPBE. On average rev-vdW-DF2 put the 7 from the gas 0.56 eV (77%) too low, the 5 splittings on the surface 0.29 eV (31%) too low and the 3 recombinations 0.28 eV (22%) too high. In rev-vdW-DF2, 29 differences between them of over 0.2 eV (0.87 on average) were 58% off, and 86% had the right sign. So rev-vdW-DF2 missed our pass mark (0.2 eV and 25%, with differences under 50% off and 85% right in sign). RPBE met it. Trends between faces are barely tested. No measured case had a halogen, a precursor or a large ligand, or was on Mo or a silicide.", "Against 9 binding energies of H, O and small molecules on Ru, Rh and Ir, derived from measurements, the mean absolute error was 0.33 eV (29% of the mean size) in rev-vdW-DF2, 0.49 (43%) in r²SCAN+rVV10, 0.33 (29%) in optB88-vdW and 0.29 (25%) in RPBE. In rev-vdW-DF2, all of them were too strong. RPBE's error is mostly that of NH₃ and two alkanes, which it binds too weakly or not at all. In rev-vdW-DF2, 7 differences between them of over 0.2 eV (0.61 on average) were 25% off, and 100% had the right sign. So rev-vdW-DF2 missed our pass mark (0.2 eV and 25%, with differences under 50% off and 85% right in sign). Trends between faces are barely tested. No measured case had a halogen, a precursor or a large ligand, or was on Mo or a compound."], "this_network": {"fragments": 71, "steps": {"with a saddle": 111, "with an estimated top": 1}, "layers": 12}, "how_steps_are_given": "Each functional's list is the reaction energy and the barrier (electronic, in eV), and log10 of the rate constant per second at 200, 300 and 400 °C. All are for the bare face, and count from reactants that lie apart, so crowding changes them. A rate is the constant times each reactant's coverage, and a landing's is for one site at its dose's pressure. The bonds and the prefactor are rev-vdW-DF2's, and the prefactor goes with the electronic barrier at 300 °C. The lists of fastest steps rank only scissions, chosen transfers and desorption, and not additions or most other reverse steps, which may be faster.", "cycle": {"simulation": "rev-vdW-DF2's at 125 °C", "outcome": "unlimited growth", "its last cycle's balance for each Cu atom, to two figures, without traces but with side reactions, which an endless supply of gas can make huge": "0.5 [Cu(Me-amd)]2(g) → Cu(s) + 0.5 HMe-amd(g) + 0.5 CH3NC(CH3)NCH2(g)", "route": "One closed route along that cycle's net flows, for one unit of Cu. Others run beside it, so its net reaction needn't be the balance. On balance this route takes up no (CH3)3CNH2.", "net": {"reaction": "1/2 [Cu(Me-amd)]2(g) → Cu(s) + 1/2 HMe-amd(g) + 1/2 CH3NC(CH3)NCH2(g)", "electronic energy, and free energy at 200, 300 and 400 °C with each gas at 1 bar, in eV": {"rev-vdW-DF2": [0.1, -0.41, -0.51, -0.61], "r²SCAN+rVV10": [0.01, -0.5, -0.6, -0.7], "optB88-vdW": [0.14, -0.37, -0.47, -0.57], "RPBE": [0.04, -0.48, -0.57, -0.67]}, "agreement": "The functionals agree on the sign at 300 °C, where they differ by up to 0.13 eV, or 24% of its mean size.", "by_other_methods": {"about": "Enthalpy at 298 K, partly from measurement. The gases and the solid's free atoms are in each method, in Gaussians, with rev-vdW-DF2's vibrations. The atoms condense by their elements' measured enthalpies of sublimation (CRC Handbook, 2000), and a compound forms from its elements in rev-vdW-DF2. It has no spin–orbit coupling, whose lowering of a heavy atom would put deposition further downhill. No rate or simulation uses it. Against the tabulated enthalpies of 12 reductions of gaseous halides and oxides by H₂, the mean absolute error was 0.46 eV (20% of the mean size) in ωB97M-V, 0.55 (23%) in ωB97M(2) and 0.35 (15%) in CCSD(T). So ωB97M-V missed our pass mark (0.5 eV and 15%). On the 26 reactions by which the slabs' methods were checked, the mean absolute error was 0.72 eV (21% of the mean size) in ωB97M-V, 0.85 (25%) in ωB97M(2) and 0.32 (9.4%) in CCSD(T). On the 3 that burn ligands, the mean absolute error was 1.68 eV (2.7% of the mean size) in ωB97M-V, 1.68 (2.7%) in ωB97M(2) and 0.32 (2.1%) in CCSD(T) (on the 1 that gave a value). No scored case had Rh or Ir.", "enthalpy_at_25_°C_eV": {"CCSD(T)": 0.49, "ωB97M-V": 0.08, "ωB97M(2)": 0.44}}}, "doses": [{"dose": "[Cu(Me-amd)]2", "sum": "1/2 [Cu(Me-amd)]2(g) → Cu(s) + 1/2 HMe-amd(g) + 1/2 CH3NC(CH3)NCH2(g)", "steps": [{"step": "[Cu(Me-amd)]2(g) → 2 Cu(Me-amd)*", "times": "1/2", "rev-vdW-DF2": [-1.47, 0.0, 3.7, 3.6, 3.6], "r²SCAN+rVV10": [-2.26, 0.0, 3.7, 3.6, 3.6], "optB88-vdW": [-1.63, 0.0, 3.7, 3.6, 3.6], "RPBE": [0.97, 0.97, -12.7, -10.7, -9.3]}, {"step": "Cu(Me-amd)* → Cu* + Me-amd*", "rev-vdW-DF2": [0.08, 0.15, 11.3, 11.5, 11.7], "r²SCAN+rVV10": [0.14, 0.2, 10.7, 11.0, 11.3], "optB88-vdW": [0.07, 0.13, 11.4, 11.6, 11.8], "RPBE": [-0.04, 0.13, 11.5, 11.7, 11.9], "bonds_at_the_saddle": "Cu–N 2.87 Å", "log10_prefactor": 12.8}, {"step": "Me-amd* → CH3NC(CH3)NCH2* + H*", "times": "1/2", "rev-vdW-DF2": [0.62, 1.21, 1.4, 3.4, 4.8], "r²SCAN+rVV10": [0.46, 1.18, 1.7, 3.6, 5.0], "optB88-vdW": [0.7, 1.29, 0.6, 2.7, 4.2], "RPBE": [0.85, 1.39, -0.5, 1.8, 3.4], "bonds_at_the_saddle": "C–H 1.85 Å", "log10_prefactor": 14.0}, {"step": "Me-amd* + H* → HMe-amd*", "times": "1/2", "rev-vdW-DF2": [-0.02, 0.79, 5.1, 6.5, 7.5], "r²SCAN+rVV10": [0.19, 0.92, 3.7, 5.3, 6.5], "optB88-vdW": [-0.05, 0.83, 4.6, 6.1, 7.2], "RPBE": [-0.26, 0.82, 4.7, 6.2, 7.3], "bonds_at_the_saddle": "N–H 1.51 Å", "log10_prefactor": 13.4}, {"step": "HMe-amd* → HMe-amd(g)", "times": "1/2", "rev-vdW-DF2": [1.0, 1.0, 7.5, 9.1, 10.3], "r²SCAN+rVV10": [1.24, 1.24, 4.8, 7.0, 8.4], "optB88-vdW": [1.09, 1.09, 6.5, 8.3, 9.6], "RPBE": [-0.1, 0.0, 13.0, 13.1, 13.1], "log10_prefactor": 17.9}, {"step": "CH3NC(CH3)NCH2* → CH3NC(CH3)NCH2(g)", "times": "1/2", "rev-vdW-DF2": [1.54, 1.54, 2.7, 5.4, 7.3], "r²SCAN+rVV10": [2.03, 2.03, -2.5, 1.1, 3.6], "optB88-vdW": [1.55, 1.55, 2.6, 5.3, 7.2], "RPBE": [0.09, 0.09, 13.0, 13.1, 13.1], "log10_prefactor": 19.0}, {"step": "Cu* → Cu(s)", "reaction_energy_eV": {"rev-vdW-DF2": -0.81, "r²SCAN+rVV10": -0.97, "optB88-vdW": -0.76, "RPBE": -0.7}}]}]}, "competing_reactions": {"fastest_steps_of_each_reactant_and_ligand": {"Cu(Me-amd)*": [{"step": "Cu(Me-amd)* → Cu* + Me-amd*", "values": "as above"}, {"step": "Cu(Me-amd)* + H* → Cu* + HMe-amd*", "note": "Its top is the highest of several saddles.", "rev-vdW-DF2": [0.05, 0.77, 6.0, 7.3, 8.3], "r²SCAN+rVV10": [0.33, 0.94, 4.1, 5.8, 7.0], "optB88-vdW": [0.02, 0.79, 5.6, 7.1, 8.1], "RPBE": [-0.3, 0.68, 6.8, 8.1, 8.9], "bonds_at_the_saddle": "Cu–N 1.99 Å, N–H 1.57 Å", "log10_prefactor": 14.1}, {"step": "Cu(Me-amd)* → Cu(CH3NC(CH3)NCH2)* + H*", "rev-vdW-DF2": [0.6, 1.01, 4.5, 6.0, 7.2], "r²SCAN+rVV10": [0.45, 1.03, 4.3, 5.9, 7.1], "optB88-vdW": [0.71, 1.06, 3.9, 5.6, 6.8], "RPBE": [0.49, 1.03, 4.2, 5.8, 7.0], "bonds_at_the_saddle": "C–H 1.79 Å", "log10_prefactor": 14.9}, {"step": "Cu(Me-amd)* → Cu(Me-amd)(g)", "rev-vdW-DF2": [3.0, 3.0, -11.6, -6.2, -2.5], "r²SCAN+rVV10": [3.62, 3.62, -18.2, -11.6, -7.1], "optB88-vdW": [3.09, 3.09, -12.6, -7.0, -3.2], "RPBE": [1.47, 1.47, 4.7, 7.2, 9.0], "log10_prefactor": 20.2}], "(CH3)3CNH2*": [{"step": "(CH3)3CNH2* → (CH3)3CNH2(g)", "rev-vdW-DF2": [0.9, 0.9, 8.1, 9.6, 10.6], "r²SCAN+rVV10": [1.12, 1.12, 5.8, 7.7, 9.0], "optB88-vdW": [0.99, 0.99, 7.2, 8.8, 10.0], "RPBE": [-0.03, 0.0, 13.0, 13.1, 13.1], "log10_prefactor": 17.6}, {"step": "(CH3)3CNH2* → CH3C(CH2)(CH3)NH2* + H*", "rev-vdW-DF2": [0.83, 1.48, -1.8, 0.7, 2.4], "r²SCAN+rVV10": [0.67, 1.42, -1.1, 1.3, 2.9], "optB88-vdW": [0.89, 1.58, -2.8, -0.2, 1.7], "RPBE": [1.1, 1.77, -4.9, -1.9, 0.2], "bonds_at_the_saddle": "C–H 1.77 Å", "log10_prefactor": 13.7}], "Me-amd*": [{"step": "Me-amd* → CH3NC(CH3)NCH2* + H*", "values": "as above"}]}, "the_precursor_alone": {"about": "One dose and purge of the precursor on the clean face at 400 °C, in rev-vdW-DF2's simulation.", "gases_given_off_less_taken_up_per_nm2": {"CH3NC(CH3)NCH2(g)": 120000, "[Cu(Me-amd)]2(g)": -120000, "HMe-amd(g)": 120000, "H2(g)": 2400, "CH3CHNCH3(g)": 78, "HCN(g)": 76, "CH3NCCH2(g)": 0.046}, "left_on_each_nm2": {"CN*": 2.0}, "one_of_its_routes": "[Cu(Me-amd)]2(g) → 2 Cu(s) + HMe-amd(g) + CH3NC(CH3)NCH2(g)", "steps": [{"step": "[Cu(Me-amd)]2(g) → 2 Cu(Me-amd)*", "values": "as above"}, {"step": "Cu(Me-amd)* → Cu* + Me-amd*", "times": "2", "values": "as above"}, {"step": "Me-amd* → CH3NC(CH3)NCH2* + H*", "values": "as above"}, {"step": "Me-amd* + H* → HMe-amd*", "values": "as above"}, {"step": "HMe-amd* → HMe-amd(g)", "values": "as above"}, {"step": "CH3NC(CH3)NCH2* → CH3NC(CH3)NCH2(g)", "values": "as above"}, {"step": "Cu* → Cu(s)", "times": "2", "values": "as above"}]}, "by_thermodynamics": {"about": "Each reactant's most favourable overall reaction by itself or with the film, whatever its rate, among the calculated solids and this network's gases, by rev-vdW-DF2's free energy at 300 °C.", "[Cu(Me-amd)]2": {"reaction": "[Cu(Me-amd)]2(g) → 2 Cu(s) + 7/2 C(s) + 2 N2(g) + 9/2 CH4(g)", "electronic energy, and free energy at 200, 300 and 400 °C with each gas at 1 bar, in eV": {"rev-vdW-DF2": [-3.66, -7.67, -8.4, -9.12], "r²SCAN+rVV10": [-4.01, -8.01, -8.75, -9.47], "optB88-vdW": [-3.77, -7.77, -8.5, -9.22], "RPBE": [-4.33, -8.33, -9.06, -9.79]}, "agreement": "The functionals agree on the sign at 300 °C, where they differ by up to 0.66 eV, or 8% of its mean size."}, "(CH3)3CNH2": {"reaction": "(CH3)3CNH2(g) → 5/4 C(s) + 1/2 N2(g) + 11/4 CH4(g)", "electronic energy, and free energy at 200, 300 and 400 °C with each gas at 1 bar, in eV": {"rev-vdW-DF2": [-0.53, -2.19, -2.48, -2.77], "r²SCAN+rVV10": [-0.49, -2.15, -2.44, -2.73], "optB88-vdW": [-0.62, -2.29, -2.58, -2.87], "RPBE": [-0.92, -2.58, -2.88, -3.17]}, "agreement": "The functionals agree on the sign at 300 °C, where they differ by up to 0.44 eV, or 17% of its mean size."}}, "decomposition_in_the_gas": {"method": "Single points in Gaussian bases in our DFT code, on PBE0-D3(BJ) structures, for the single steps that a search with the learned potential OrbMol-v2 found likeliest. Saddles have transition-state theory's rates, and bonds that break without one a ceiling, from rejoining at every collision. The rates are for 10 Pa of the vapour in 100 Pa of N2, and are forward ones alone, so less is lost where the products rejoin. Surfaces, chains and routes of several steps aren't counted, and can be far faster. Against 5 measured rates of silanes' and aluminium alkyls' eliminations at high pressure, the rates were off by a mean factor of 18.1 in ωB97M-V, 19.8 in PBE0-D3(BJ) and 86.0 in r²SCAN-D4. As free-energy barriers, in ωB97M-V, 8 differences between them of over 0.2 eV (0.68 on average) were 29% off, and 100% had the right sign. So ωB97M-V missed our pass mark (tenfold, with differences under 50% off and 85% right in sign). No transition metal's rate was checked, nor the slowing at low pressure. These rates aren't in the simulation.", "[Cu(Me-amd)]2": {"fastest_at_400_°C": "Cu(Me-amd) → CuH + CH3NC(CH3)NCH2", "doubts": ["These are the rates of the route through single Cu(Me-amd) alone, and neither the vapour's rate nor a ceiling on it: at 300 °C it's mostly oligomers, which may decompose far faster by themselves."], "log10 of the calculated channels' forward rate per second at 200, 300 and 400 °C": {"ωB97M-V": [-14.0, -7.5, -3.3], "PBE0-D3(BJ)": [-16.1, -9.0, -4.3], "r²SCAN-D4": [-18.1, -10.8, -6.0], "ωB97M(2)": [-18.1, -10.6, -5.7], "CCSD(T)": [-17.8, -10.3, -5.5]}, "notes_on_the_results": {"doubts": ["The splitting of Cu2(Me-amd)2 isn't counted as decomposition. In ωB97M-V, under 0.1% of the formula units in 10 Pa are single Cu(Me-amd) at 100 °C, and under 0.1% at 400 °C. The total lacks their reactions with each other, and the oligomers' own channels."]}}, "(CH3)3CNH2": {"fastest_at_400_°C": "(CH3)3CNH2 → CH3C(CH3)NH2 + CH3", "log10 of a ceiling on the calculated channels' forward rate per second at 200, 300 and 400 °C": {"ωB97M-V": [-17.9, -11.6, -7.0], "PBE0-D3(BJ)": [-16.1, -9.9, -5.6], "r²SCAN-D4": [-13.8, -7.9, -3.9], "ωB97M(2)": [-18.6, -12.3, -7.6], "CCSD(T)": [-18.3, -11.8, -7.1]}}}}, "simulated_growth": {"about": "Simulated every 25 °C. Growth is the metal's atoms a nm² in the last cycle, and counts from 0.15. It's unlimited, as in chemical vapour deposition, if it's over 30 or if a dose of the precursor by itself still deposits over a quarter as much after 200 to 1,900 s of it, on the shared steps, which lack any traps or routes that this cycle's add. That deposit may then still be changing, by tenfold or more. What one reactant deposits otherwise is named at about that share, and etching is a net loss of the metal. Such rates assume an endless supply of gas. Self-limited growth needn't be saturated, since the cycle may clear the residues that stop a reactant by itself. A window is where growth is self-limited, the metal's share of the deposit is within 9 at.% of the film's, the precursor doesn't go on depositing with its residues, and no foreign solid is named. One is named only if it's favoured at the end of every dose (in unlimited growth, of the precursor's), among the elements and the incomplete set of compounds, nearly all binary, that were calculated. The face also has to hold over one atom a nm² of each of its foreign elements, even if only in whole ligands, so a solid may be favoured within a window too. Of several, the one that gains most for each of its atoms is named, though another may be more stable. All four functionals put every checked deposition from a halide, a carbonyl or RuO4 too far uphill, by about half of its enthalpy's mean size, so a lack of growth, or etching, may be false even where they agree.", "doubt": "As the precursor lands, a ligand already lets go of much of its hold on the metal, so its binding includes that, and its first barriers aren't those of the whole molecule. Whether a search finds such a form is partly chance, and can make similar precursors' binding differ by over 2 eV. The precursor's carbon has no sink in the model's main runs, so any that stays shuts the face, and limits the growth by assumption. A lack of deposition by the precursor alone, or a window's upper end, is therefore no sign that it's stable. In the other limit, if its carbon can also become graphite with no barrier, which may be too easy, the precursor alone first goes on depositing at 125 °C in rev-vdW-DF2. Only bare C atoms and chains become graphite, so any other fragments can jam the face, and delay that by over 100 K.", "rev-vdW-DF2": {"outcomes": {"50 to 100 °C": "no growth of Cu", "125 to 375 °C": "unlimited growth", "400 to 525 °C": "unlimited growth, with solid C favoured", "550 to 650 °C": "unlimited growth"}, "°C": [100, 150, 200, 250, 300, 350, 400], "Cu in a cycle": [0.077, 7.4, 160, 2300, 23000, 120000, 240000], "Cu from the precursor alone, with no sink for its carbon": [0.11, 6.2, 170, 2400, 23000, 120000, 240000], "Cu from the precursor alone, if its residues can form solids, and its carbon graphite, with no barrier": [0.11, 6.2, 170, 2400, 23000, 120000, 240000], "still_changing_in_the_last_cycle": "125 °C", "earlier_cycles_that_did_grow_where_the_last_doesn't,_if_ten_or_more": {"75 °C": 23, "100 °C": 37}, "C left in broken ligands by its first dose": [0.28, 2.1, 1.2, 0.32, 0.34, 1.1, 2.0], "at_100_°C_where_the_cycles_give_no_growth": {"left_on_each_nm2": {"CH3NC(CH3)NC*": 2.7, "Me-amd*": 0.087}, "most_limiting_step": "Me-amd* → CH3NC(CH3)NCH2* + H*, in the dose and purge of [Cu(Me-amd)]2. Its barrier on the bare face is 1.21 eV. Made ten times faster both ways, it raises the growth a few cycles later from 0.077 to 0.49, the most of 6 tried that pile up no residue. Over the last 20 of 200 more cycles the mean growth is 1.4 with that haste, and 0.091 without."}}, "r²SCAN+rVV10": {"outcomes": {"50 °C": "no growth of Cu", "75 to 175 °C": "unlimited growth", "200 °C": "unlimited growth, with solid C favoured", "225 to 350 °C": "unlimited growth", "375 to 650 °C": "unlimited growth, with solid C favoured"}, "°C": [100, 150, 200, 250, 300, 350, 400], "Cu in a cycle": [1.8, 26, 75, 2000, 34000, 170000, 240000], "Cu from the precursor alone, with no sink for its carbon": [1.7, 37, 81, 1800, 33000, 170000, 240000], "Cu from the precursor alone, if its residues can form solids, and its carbon graphite, with no barrier": [1.7, 37, 81, 1800, 33000, 170000, 240000], "still_changing_in_the_last_cycle": "150 °C", "C left in broken ligands by its first dose": [0.32, 1.7, 4.7, 1.5, 1.5, 2.0, 4.1], "at_50_°C_where_the_cycles_give_no_growth": {"left_on_each_nm2": {"Me-amd*": 3.5, "CH3NC(CH3)NC*": 0.054}, "most_limiting_step": "Me-amd* → CH3NC(CH3)NCH2* + H*, in the dose and purge of [Cu(Me-amd)]2. Its barrier on the bare face is 1.18 eV. Made ten times faster both ways, it raises the growth a few cycles later from 0.046 to 0.086, the most of 6 tried that pile up no residue. Over the last 20 of 200 more cycles the mean growth is 0.088 with that haste, and 0.046 without."}}, "optB88-vdW": {"outcomes": {"50 to 75 °C": "no growth of Cu", "100 to 400 °C": "unlimited growth", "425 to 500 °C": "unlimited growth, with solid C favoured", "525 to 650 °C": "unlimited growth"}, "°C": [100, 150, 200, 250, 300, 350, 400], "Cu in a cycle": [0.34, 2.5, 30, 490, 5600, 36000, 160000], "Cu from the precursor alone, with no sink for its carbon": [0.13, 1.8, 30, 490, 5600, 36000, 160000], "Cu from the precursor alone, if its residues can form solids, and its carbon graphite, with no barrier": [0.13, 1.8, 30, 490, 5600, 36000, 160000], "still_changing_in_the_last_cycle": "175 to 225 °C", "C left in broken ligands by its first dose": [0, 0.39, 0.29, 0.1, 0.036, 0.19, 0.43], "at_75_°C_where_the_cycles_give_no_growth": {"left_on_each_nm2": {"Me-amd*": 3.5}, "most_limiting_step": "Me-amd* → CH3NC(CH3)NCH2* + H*, in the dose and purge of (CH3)3CNH2. Its barrier on the bare face is 1.29 eV. Made ten times faster both ways, it raises the growth a few cycles later from 0.036 to 0.32, the most of 6 tried that pile up no residue. Over the last 20 of 200 more cycles the mean growth is 0.32 with that haste, and 0.036 without."}}, "RPBE": {"outcomes": {"50 to 400 °C": "no growth of Cu", "425 to 650 °C": "unlimited growth"}, "°C": [100, 150, 200, 250, 300, 350, 400], "Cu in a cycle": [0, 0, 0, 0, 0, 0.012, 0.12], "Cu from the precursor alone, with no sink for its carbon": [0, 0, 0, 0, 0, 0.012, 0.12], "Cu from the precursor alone, if its residues can form solids, and its carbon graphite, with no barrier": [0, 0, 0, 0, 0, 0.012, 0.12], "C left in broken ligands by its first dose": [0, 0, 0, 0, 0, 0, 0], "at_400_°C_where_the_cycles_give_no_growth": {"left_on_each_nm2": {}, "most_limiting_step": "Cu(Me-amd)(g) → Cu(Me-amd)*, in the dose and purge of [Cu(Me-amd)]2. Its barrier on the bare face is 0.00 eV. Made ten times faster both ways, it raises the growth a few cycles later from 0.12 to 0.35, the most of 7 tried that pile up no residue. Over the last 20 of 200 more cycles the mean growth is 0.35 with that haste, and 0.12 without."}}, "rev-vdW-DF2, if every adsorbate crowds every other": {"50 to 100 °C": "no growth of Cu", "125 to 200 °C": "unlimited growth", "225 °C": "unlimited growth, with solid C favoured", "250 to 375 °C": "unlimited growth", "400 to 525 °C": "unlimited growth, with solid C favoured", "550 to 650 °C": "unlimited growth"}}, "one_simulated_cycle": {"about": "Cycle 100 of rev-vdW-DF2's simulation at 125 °C, on each nm². Only the largest amounts are given.", "doses": [{"dose": "[Cu(Me-amd)]2", "gases_given_off_less_taken_up": {"[Cu(Me-amd)]2(g)": -0.3, "CH3NC(CH3)NCH2(g)": 0.27, "HMe-amd(g)": 0.25}, "left_after_its_purge": {"CH3NC(CH3)NC*": 2.3, "CN*": 0.39, "Me-amd*": 0.1}}, {"dose": "(CH3)3CNH2", "gases_given_off_less_taken_up": {"HMe-amd(g)": 0.052, "CH3NC(CH3)NCH2(g)": 0.034}, "left_after_its_purge": {"CH3NC(CH3)NC*": 2.3, "CN*": 0.39}}]}, "simulated_window_up_to_400_°C": {"rev-vdW-DF2": "none", "r²SCAN+rVV10": "none", "optB88-vdW": "none", "RPBE": "none", "agreement": "No functional has one.", "rev-vdW-DF2, if every adsorbate crowds every other": "none"}}